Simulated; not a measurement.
{"formula": "Rb3Ca2PbBr9", "space_group": "P-3m1", "property": "electric field gradients and quadrupole couplings", "method": {"name": "r²SCAN+rVV10", "program": "dft", "known_error": "In our tests on 74 crystals, 83 quadrupole couplings of various elements lay typically 10% from the measured ones, and within 25% four times in five, though small ones can be far off."}, "notes": ["The gradients are for atoms at rest. Vzz is the tensor's principal value of largest size. A coupling is the size of eQVzz/h, for the isotope's tabulated quadrupole moment Q (Stone, IAEA, INDC(NDS)-0833, 2021). A site's number counts its element's sites in the structure's order.", "Spin–orbit coupling is left out, which can move the gradients at and beside Pb. In our tests it moved some heavy elements' by next to nothing, and Bi's in Bi₂Se₃ by over half.", "We haven't compared a gradient at Pb with measurement, so the known error doesn't cover it.", "The remaining notes are on the crystal's structure and ground state.", "Without spin–orbit coupling, the gap in r²SCAN+rVV10 of a halide of Tl or Pb is typically about 10% too narrow.", "With spin–orbit coupling a gap in r²SCAN+rVV10 is usually too narrow, so it needn't be nearer the real one than the gap without."], "structure": {"cell": {"a": 8.078, "c": 9.913}, "sites": [["Rb", "1a", 0, 0, 0], ["Rb", "2d", "1/3", "2/3", 0.3334], ["Ca", "2d", "1/3", "2/3", 0.8405], ["Pb", "1b", 0, 0, 0.5], ["Br", "3e", 0.5, 0, 0], ["Br", "6i", 0.1704, 0.8296, 0.6731]], "relaxed_in": "r²SCAN+rVV10", "starting_structure": "a calculated one from the Alexandria database"}, "values": {"sites": {"Rb1": {"Vzz_1e21_V_per_m2": -0.028, "asymmetry": 0.0, "isotope": "87Rb", "quadrupole_coupling_size_MHz": 0.09, "highest_NQR_line_MHz": 0.045}, "Rb2": {"Vzz_1e21_V_per_m2": 0.042, "asymmetry": 0.0, "isotope": "87Rb", "quadrupole_coupling_size_MHz": 0.135, "highest_NQR_line_MHz": 0.068}, "Ca": {"Vzz_1e21_V_per_m2": 0.061, "asymmetry": 0.0, "isotope": "43Ca", "quadrupole_coupling_size_MHz": 0.06, "highest_NQR_line_MHz": 0.013}, "Pb": {"Vzz_1e21_V_per_m2": -0.74, "asymmetry": 0.0}, "Br1": {"Vzz_1e21_V_per_m2": 6.56, "asymmetry": 0.01, "Vzz_axis": "towards a neighbouring Ca", "isotope": "79Br", "quadrupole_coupling_size_MHz": 49.0, "highest_NQR_line_MHz": 24.5}, "Br2": {"Vzz_1e21_V_per_m2": 11.7, "asymmetry": 0.01, "Vzz_axis": "along its bonds to Ca and Pb", "isotope": "79Br", "quadrupole_coupling_size_MHz": 87.3, "highest_NQR_line_MHz": 43.6}}}, "ground_state": {"method": "r²SCAN+rVV10", "program": "dft", "energy_above_hull_meV_per_atom": 63, "magnetic_order": "none"}, "notes_on_the_results": {"notes": ["By Löwdin's projections, Br1's p orbital along the axis of Vzz holds 1.80 electrons, and the two across it 1.90 each on average; Br2's p orbital along the axis of Vzz holds 1.73 electrons, and the two across it 1.91 each on average. These counts move charge from anions to cations, so they compare only between sites with like neighbours, and to about 0.03 electron. In our tests an imbalance of under 0.2 electron followed the gradient poorly."]}, "run_times": {"this_property": ["r²SCAN+rVV10 single point with electric field gradients (15 atoms, 100 k-points): 18 s on 16 vCPUs (Intel Xeon).", "r²SCAN+rVV10 single point (15 atoms, 100 k-points): 14 s on 16 vCPUs (Intel Xeon).", "Together these used 8.5 vCPU-minutes."]}}